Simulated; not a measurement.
{"formula": "SrIr2As2", "space_group": "I4/mmm", "property": "phonon-limited electrical resistivity", "method": {"name": "An attempt at harmonic phonons and their coupling to the electrons by linear response in PBEsol, with spin–orbit coupling", "program": "dft", "known_error": "In our tests on 16 heavy metals it gave 0.6 to 1.3 times the measured resistivities, and typically 0.85 times."}, "notes": ["The second relaxation has no spin–orbit coupling.", "It's in PBEsol since we don't run r²SCAN's linear response with spin–orbit coupling."], "structure": {"cell": {"a": 4.056, "c": 12.282}, "sites": [["Sr", "2a", 0, 0, 0], ["Ir", "4d", 0, 0.5, 0.25], ["As", "4e", 0, 0, 0.3634]], "relaxed_in": "r²SCAN", "starting_structure": "a calculated one from the Materials Cloud three-dimensional crystals database, as copied in the data set Massive Atomic Diversity"}, "values": {"resistivity_300K_microohm_cm": null}, "ground_state": {"method": "r²SCAN", "program": "dft", "energy_above_hull_meV_per_atom": 29, "magnetic_order": "none"}, "notes_on_the_results": {"notes": ["No value is given. In PBEsol it has an imaginary harmonic phonon, of 3.0i meV at q = (0.5, 0.5, 0) in the reciprocal axes of the cell that is given. The crystal may distort, or be held by its atoms' own motion, or the functional may be wrong. A mode this small can also come from too few k-points. In that phonon, Ir has 63% of the atoms' mean square displacement and As 37%. That displacement is 63% along c and 37% in the plane of a and b. Of the mean square motion between Ir and its nearest neighbours (As), 1% is along the bonds and the rest across them. For the linear response, the crystal was first relaxed again in PBEsol, where its volume is 2.9% smaller.", "The remaining notes are on the crystal's structure and ground state.", "The crystal lies 29 meV per atom above another structure of this formula, one built by analogy with a form of SrIr₂P₂, in space group P3_221."]}, "run_times": {"this_property": ["PBEsol single point, 2 runs (5 atoms): 4 s (100 k-points) and 7 s (864 k-points) on 4 vCPUs (AMD EPYC).", "PBEsol relaxation (5 atoms, 400 k-points, 6 steps): 9 s on 4 vCPUs (AMD EPYC).", "PBEsol+SOC DFPT electron–phonon coupling with its ground state, Boltzmann resistivity and Eliashberg equations, stopped early after an imaginary phonon (5 atoms, 432 k-points, 16-point q-mesh): 3.7 min on 60 vCPUs (AMD EPYC).", "Together these used 3.7 vCPU-hours."]}}